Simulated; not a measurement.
{"formula": "LaMgN3", "space_group": "P-1", "property": "band gap", "method": {"name": "HSE06, without phonons or spin–orbit coupling", "program": "dft", "known_error": "In our tests HSE06 closed several narrow gaps, of up to 0.3 eV, and an optical one of 0.75 eV. A zero can also be false where the real crystal has a lower symmetry."}, "notes": ["The calculation keeps the crystal's symmetry, so it could miss a gap that needs orbitals or charges to order, or atoms to pair."], "values": {"band_gap_eV": 0.0}, "structure": {"cell": {"a": 3.646, "b": 5.653, "c": 6.787, "alpha": 80.2, "beta": 81.98, "gamma": 89.41}, "sites": [["La", "2i", 0.1725, 0.0414, 0.2329], ["Mg", "2i", 0.292, 0.4468, 0.8397], ["N", "2i", 0.2368, 0.727, 0.0287], ["N", "2i", 0.3575, 0.2252, 0.568], ["N", "2i", 0.3785, 0.7448, 0.568]], "relaxed_in": "r²SCAN", "starting_structure": "a calculated one from the Alexandria database"}, "ground_state": {"method": "r²SCAN", "program": "dft", "energy_above_hull_meV_per_atom": 107, "band_gap_eV": 0.0, "magnetic_order": "none"}, "run_times": {"this_property": ["HSE06 single point with band energies (10 atoms, 128 k-points, bands at 6 k-points): 30 s on 16 vCPUs (AMD EPYC)."]}}